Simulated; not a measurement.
{"series": "Mo(PhMe)2* → Mo(cyclo[C(CH2)CHCHCHCHCH])(PhMe)* + H* (PhMe is toluene, C7H8) on Mo(110)", "what_changes": "the layer that covers the face", "about": "These values are gathered from the members' own records, and the series may have further members that aren't given here. A pair of members is compared in the methods that have both. The methods disagree on it if two put it in opposite orders, each by more than any stated margin, and it's otherwise too close to tell if one is within that margin. Signs are counted likewise. A percentage is null where the mean size is within the margin. Agreement between methods doesn't show that they're right.", "quantities": [{"quantity": "the top above the free molecule, in eV", "methods_and_checks": ["Plane-wave PAW DFT. rev-vdW-DF2 made the structures and vibrations, from starts that learned potentials proposed, and r²SCAN+rVV10, optB88-vdW and RPBE are single points on those structures. optB88-vdW is close kin to rev-vdW-DF2, so their agreement shows little. RPBE has no dispersion, so it binds large fragments too weakly, to the slab and to each other. A star marks what is adsorbed. Energies are electronic, with no zero-point energy unless they say so. PET-MAD ran with D3 dispersion. A covered cell keeps its whole layer, and no barrier to getting through that is counted. Against 15 barriers of small molecules on Ru, Rh, Ir and NiAl, derived from measurements (three are those of functionals that match molecular beams, one of them RPBE), the mean absolute error was 0.41 eV (46% of the mean size) in rev-vdW-DF2, 0.50 (55%) in r²SCAN+rVV10, 0.35 (39%) in optB88-vdW and 0.16 (18%) in RPBE. On average rev-vdW-DF2 put the 7 from the gas 0.56 eV (77%) too low, the 5 splittings on the surface 0.29 eV (31%) too low and the 3 recombinations 0.28 eV (22%) too high. In rev-vdW-DF2, 29 differences between them of over 0.2 eV (0.87 on average) were 58% off, and 86% had the right sign. So rev-vdW-DF2 missed our pass mark (0.2 eV and 25%, with differences under 50% off and 85% right in sign). RPBE met it. Trends between faces are barely tested. No measured case had a halogen, a precursor or a large ligand, or was on Mo or a silicide. That check is of clean faces. Among spectators only two values were checked, water's binding among O on Ru and CO's barrier to burning among O on Rh (with 0.44 of a layer, against the measured 0.5), and the mean absolute error was 0.18 eV (20% of the mean size) in rev-vdW-DF2, 0.33 (37%) in r²SCAN+rVV10, 0.18 (21%) in optB88-vdW and 0.27 (30%) in RPBE. These are too few for a pass."], "members": [{"member": "none", "rev-vdW-DF2": -1.65, "r²SCAN+rVV10": -1.91, "optB88-vdW": -1.47, "RPBE": 0.51}, {"member": "PhMe*, 2 in the cell, or 1.1 a nm² (PhMe is toluene, C7H8)", "note": "Its own record lists doubts.", "rev-vdW-DF2": -1.3, "r²SCAN+rVV10": -1.52, "optB88-vdW": -1.19, "RPBE": 1.03}, {"member": "CO*, 16 in the cell, or 9.1 a nm²", "note": "Its own record lists doubts.", "rev-vdW-DF2": -1.68, "r²SCAN+rVV10": -2.08, "optB88-vdW": -1.58, "RPBE": 1.68}, {"member": "H*, 16 in the cell, or 9.1 a nm²", "note": "Its own record lists doubts.", "rev-vdW-DF2": -1.47, "r²SCAN+rVV10": -1.74, "optB88-vdW": -1.27, "RPBE": 0.77}, {"member": "NH*, 16 in the cell, or 9.1 a nm²", "note": "Its own record lists doubts. ", "r²SCAN+rVV10": -0.33, "optB88-vdW": 0.17, "RPBE": 2.7}, {"member": "O*, 16 in the cell, or 9.1 a nm²", "note": "Its own record lists doubts. ", "rev-vdW-DF2": -0.49, "r²SCAN+rVV10": -0.65, "optB88-vdW": -0.36, "RPBE": 2.05}]}]}